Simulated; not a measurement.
{"formula": "C10H13ClN6O3", "space_group": "P-1", "property": "Bader charges", "method": {"name": "r²SCAN+rVV10, with Bader's analysis of the density", "program": "our DFT code", "known_error": "In our tests on over 100 crystals, our DFT code's and VASP's mean charges of an element differed by 0.01 e in the median, and by about 0.3 e at most, in perchlorates, where our DFT code's match a calculation with all the electrons."}, "notes": ["Sites are numbered by element in the order of the structure's list, and are given only where an element's atoms differ by 0.05 e or more.", "A Bader charge is not an oxidation state: in a salt it's usually smaller, and in an alloy it also counts how the atoms share the space.", "Our own script averages the atoms' charges, and gives any maximum of the density on a bond between two like atoms of a non-metal or metalloid to those atoms.", "The remaining notes are on the crystal's structure and ground state.", "In a crystal of molecules, the gap in r²SCAN+rVV10 was typically 35 to 45% narrower than by G₀W₀ in our tests."], "structure": {"cell": {"a": 7.016, "b": 7.917, "c": 12.789, "alpha": 72.18, "beta": 77.14, "gamma": 64.42}, "sites": [["C", "2i", 0.0993, 0.1701, 0.3316], ["C", "2i", 0.1296, 0.7143, 0.6361], ["C", "2i", 0.1891, 0.2391, 0.2134], ["C", "2i", 0.2297, 0.8055, 0.9954], ["C", "2i", 0.2326, 0.5371, 0.1032], ["C", "2i", 0.2458, 0.5222, 0.9951], ["C", "2i", 0.2619, 0.3743, 0.9524], ["C", "2i", 0.3237, 0.8905, 0.2749], ["C", "2i", 0.3733, 0.1132, 0.683], ["C", "2i", 0.3816, 0.0553, 0.1952], ["H", "2i", 0.0764, 0.2684, 0.1566], ["H", "2i", 0.1108, 0.0837, 0.6628], ["H", "2i", 0.146, 0.5664, 0.6452], ["H", "2i", 0.1715, 0.772, 0.5488], ["H", "2i", 0.1669, 0.2789, 0.5712], ["H", "2i", 0.1955, 0.1673, 0.3899], ["H", "2i", 0.2244, 0.9506, 0.9645], ["H", "2i", 0.2351, 0.4427, 0.2694], ["H", "2i", 0.2526, 0.7334, 0.8442], ["H", "2i", 0.3061, 0.7931, 0.2369], ["H", "2i", 0.4084, 0.6649, 0.6697], ["H", "2i", 0.4261, 0.0426, 0.1103], ["H", "2i", 0.4867, 0.3242, 0.5939], ["O", "2i", 0.1262, 0.9783, 0.3357], ["O", "2i", 0.2616, 0.7202, 0.7032], ["O", "2i", 0.4315, 0.9583, 0.765], ["N", "2i", 0.203, 0.1621, 0.6368], ["N", "2i", 0.2239, 0.7131, 0.1011], ["N", "2i", 0.229, 0.407, 0.2004], ["N", "2i", 0.2412, 0.6998, 0.9285], ["N", "2i", 0.2746, 0.2491, 0.9181], ["N", "2i", 0.4976, 0.7945, 0.3427], ["Cl", "2i", 0.3026, 0.4635, 0.4258]], "relaxed_in": "r²SCAN+rVV10", "starting_structure": "a measured one from the Crystallography Open Database"}, "values": {"mean_charges_e": {"C": 0.83, "H": 0.29, "O": -1.14, "N": -1.31, "Cl": -0.77}, "charges_of_unlike_sites_e": {"C1": 0.48, "C2": 0.53, "C3": 0.45, "C4": 1.1, "C5": 1.07, "C6": 0.51, "C7": 0.9, "C8": 0.85, "C9": 1.99, "C10": 0.39, "H1": 0.06, "H2": 0.53, "H3": 0.03, "H4": 0.05, "H5": 0.5, "H6": 0.04, "H7": 0.15, "H8": 0.48, "H9": 0.54, "H10": 0.17, "H11": 0.61, "H12": 0.12, "H13": 0.51, "O1": -1.11, "O2": -1.19, "O3": -1.13, "N1": -1.34, "N2": -1.24, "N3": -1.33, "N4": -1.34, "N5": -1.3, "N6": -1.31}, "mean_basin_volumes_Å3": {"C": 6.9, "H": 4.4, "O": 14.0, "N": 16.3, "Cl": 32.9}}, "ground_state": {"method": "r²SCAN+rVV10", "program": "our DFT code", "energy_above_hull_meV_per_atom": 224, "magnetic_order": "none"}, "run_times": {"this_property": ["Our DFT code, r²SCAN+rVV10 single point with Bader charges (66 atoms, 80 k-points): 28 s on 16 vCPUs (AMD EPYC)."]}}